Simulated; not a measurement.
{"material": "amorphous SiO₂/largely crystalline HfO₂ with an oxide layer of Gd, at 3.6×10¹⁴ cations/cm²", "family": "thinner and thicker dipole layers between amorphous silica and largely crystalline hafnia", "design": {"dopant": "Gd", "codopant": null, "share": 50, "cations": 4}, "added_cations_1e14_per_cm2": {"Gd": 3.63}, "method": "Learned potentials made this structure. NEP89 quenched the two films, and PET-MAD relaxed them, and then, with every mass set to 25 u, melted the middle of the stack at 5000 K, held it at 3200 K for 4.5 ps, cooled it to 1400 K in 9 ps and then to 100 K, and relaxed it. r²SCAN in VASP at 420 eV (PAW, Γ point, dipole correction) then relaxed it for up to 12 steps, towards 0.12 eV/Å. Atoms tagged 0 stayed where the potentials put them, and those tagged 2 moved as one body. A threshold shift is the vacuum step of a blank, which is the same stack with a layer of HfO₂, less this stack's. The learned potential is poor for open 4f shells, so it melted Y in place of Gd, and only the DFT relaxation tells the two apart. There Gd is trivalent, with its 4f electrons held in the core, so their levels are left out of the gap. Our DFT code has no PAW file of Eu, Gd or Yb with 4f in the core, so VASP calculated these cells. The undoped ones are our DFT code's. The blank's layer has as many cations as this one. What HSE06 adds to the blank is taken from a blank with eight. No cell was tested for whether bonds still join the silica to the hafnia.", "check_against_measurements": "At this dose the method failed its check. With La, Al and Y, mean shifts from the blank were 0.165 V off, where predicting no shift gives 0.166, though the three came out in the measured order. From the stack with no layer, which wasn't the check's zero, they were 0.05 V off. The measured values were interpolated or scaled from other doses, and the other elements and quantities are unchecked at this one. Measured with Gd alone, in other stacks: about −0.35 V from a cap of unknown dose, though +0.11 V without the gate's silicon overlayer (Caraveo-Frescas et al., Applied Physics Letters, 2012).", "limits": "There is no silicon channel, gate metal or fixed charge, and the layer was put at the interface by hand. The potentials have no explicit long-range electrostatics. PET-MAD's energies favour large dipoles more than r²SCAN's do, so it probably exaggerates differences between layers. The slab's free faces can set its gap. The melt's height is fixed by an assumed volume for each oxide, which the added thickness mostly repeats.", "note": "This is one small glass. Its step scatters from glass to glass by 0.6 to 1.2 V, depending on the layer, so only the mean of many is a prediction. A state's shares are of its weight inside VASP's PAW spheres, and another division would give other shares.", "zero_of_the_shifts": "The blank only adds HfO₂ to HfO₂, which should shift nothing, yet its vacuum step lies 0.21 ± 0.05 V from that of the stack with no layer, for an unknown cause. So the zero of these shifts is unsure by about that much, and those from the blank were mostly more negative than the measured ones.", "threshold_shift_of_all_cells_V": {"mean": -0.266, "standard_error": 0.08, "cells": 127, "mean_from_the_stack_with_no_layer": -0.051}, "r2SCAN": {"vacuum_step_hafnia_less_silica_eV": -2.318, "slab_gap_eV": 3.655, "highest_filled_state_shares": {"Si": 0.0, "O": 0.95, "Hf": 0.0, "Gd": 0.04}, "lowest_empty_state_shares": {"Si": 0.0, "O": 0.14, "Hf": 0.86, "Gd": 0.0}, "threshold_shift_V": 0.512, "largest_force_left_eV_per_angstrom": 0.118, "dopants": {"Gd": {"effective_coordination_number": 5.18, "oxygen_bond_angstrom": 2.297, "share_of_its_oxygens_on_Si": 0.47, "share_of_its_oxygens_on_Hf": 0.68}}, "Si_O_Si_bridges": 44, "oxygens_on_one_Si": 8, "O_O_bonds": 0}, "structure_from_the_learned_potentials": {"cell_angstrom": [10.5, 10.5, 28.0], "elements": "Si O O Si O O Si O O O O O O O O O O O Si Si O Si O O O O Si Si O O Si O O Si Si O Si O Si Si O O O O Si Si O O O O O O O Si Si O O O Si Si Si O O Si O O O Si O O O Si O Hf Hf O Hf O O O Hf O O Hf O O O O O O Hf Hf Hf O O O O Hf O Hf Hf O O Hf Hf O O Hf O Hf Hf O Hf O Hf O Hf O O O O O Hf O O Hf O O O Hf O O O O O O O O O O O Hf O Hf Gd Gd O O O O O Gd Gd O", "tags": "1101100101110010011011110110010001000101000001111001001000110110100010101112221221122122211212112222111212211222211211112211221211212112212211121111111111", "positions_angstrom": [[3.193, 0.813, 11.218], [3.649, 6.657, 9.932], [6.627, 9.704, 5.572], [9.665, 0.138, 10.876], [7.061, 6.391, 12.296], [6.718, 4.893, 7.766], [4.509, 2.993, 8.479], [5.895, 2.902, 9.296], [7.6, 8.615, 7.864], [9.001, 8.65, 14.515], [5.039, 4.89, 11.604], [8.335, 10.161, 10.036], [5.556, 5.339, 5.428], [1.045, 4.351, 6.089], [3.824, 10.151, 10.181], [8.348, 3.036, 8.429], [1.243, 9.675, 5.703], [7.442, 4.655, 10.395], [0.994, 5.586, 11.465], [0.204, 8.68, 6.479], [2.4, 0.031, 12.432], [9.619, 10.075, 14.038], [1.358, 2.205, 13.628], [0.829, 6.879, 10.403], [4.457, 6.346, 7.548], [9.37, 0.061, 12.493], [3.975, 6.131, 11.432], [7.862, 9.688, 6.649], [9.864, 2.401, 6.392], [0.742, 4.135, 10.73], [4.021, 10.445, 8.588], [7.293, 3.114, 5.981], [2.915, 6.08, 5.455], [0.836, 2.67, 10.024], [3.371, 5.82, 8.611], [4.822, 3.277, 6.899], [7.117, 3.914, 9.009], [2.102, 1.801, 10.496], [1.555, 5.878, 6.345], [6.684, 4.877, 11.829], [3.652, 4.265, 9.028], [3.831, 10.454, 5.468], [1.917, 5.953, 7.926], [3.85, 1.557, 8.678], [6.113, 4.17, 6.427], [1.831, 0.68, 13.807], [6.577, 8.208, 10.402], [0.214, 5.503, 12.869], [2.514, 7.495, 18.892], [1.891, 1.73, 6.321], [5.171, 9.845, 7.607], [3.09, 0.764, 14.932], [8.015, 0.734, 7.137], [0.844, 2.901, 6.826], [6.248, 7.786, 11.965], [9.223, 9.119, 5.971], [2.683, 10.059, 7.753], [0.941, 3.118, 8.439], [0.108, 8.175, 9.642], [7.826, 8.689, 9.492], [2.395, 0.167, 6.266], [2.565, 5.615, 12.004], [4.661, 7.41, 12.13], [8.362, 2.306, 6.958], [0.309, 9.506, 10.566], [4.749, 7.971, 5.549], [0.517, 7.113, 6.088], [4.431, 6.442, 5.934], [9.068, 7.668, 9.7], [0.293, 8.938, 8.086], [10.087, 1.644, 10.402], [5.069, 9.499, 6.008], [7.023, 3.714, 12.894], [6.263, 2.298, 18.375], [9.038, 4.116, 17.207], [3.735, 9.268, 20.752], [4.852, 7.519, 21.041], [6.217, 0.516, 22.513], [2.856, 3.906, 15.093], [3.733, 5.773, 20.752], [4.85, 0.518, 21.038], [8.992, 3.889, 15.176], [5.43, 7.593, 18.861], [7.516, 9.262, 22.142], [3.735, 2.27, 20.75], [10.457, 7.488, 18.694], [8.985, 5.765, 20.753], [6.261, 2.262, 20.555], [8.66, 0.512, 22.564], [6.54, 8.932, 13.013], [9.063, 0.575, 17.202], [2.267, 9.266, 22.146], [1.266, 5.764, 18.332], [3.411, 4.02, 22.565], [2.293, 0.711, 18.168], [2.347, 3.854, 18.086], [8.66, 4.011, 22.562], [4.85, 4.021, 21.038], [8.665, 7.514, 22.57], [7.512, 2.261, 22.139], [3.951, 4.247, 16.67], [7.569, 3.92, 18.666], [0.061, 5.516, 16.666], [2.264, 2.268, 22.141], [6.394, 9.469, 18.443], [0.968, 4.019, 22.514], [8.987, 9.262, 20.752], [1.191, 9.251, 18.405], [10.382, 9.51, 16.925], [10.104, 7.514, 21.044], [10.1, 4.013, 21.039], [1.016, 9.257, 20.561], [7.515, 5.763, 22.142], [10.347, 0.502, 18.947], [3.741, 0.377, 16.816], [3.416, 7.521, 22.572], [1.123, 2.327, 18.496], [5.17, 9.342, 16.707], [7.607, 2.302, 16.779], [5.04, 0.439, 18.836], [6.263, 9.26, 20.557], [6.223, 7.514, 22.515], [3.832, 7.535, 17.41], [5.15, 5.944, 16.933], [6.218, 4.017, 22.513], [2.264, 5.769, 22.144], [8.007, 6.016, 17.297], [1.011, 2.262, 20.557], [5.074, 4.057, 18.836], [7.222, 2.88, 14.726], [6.262, 5.764, 20.556], [4.6, 2.212, 17.05], [1.013, 5.762, 20.559], [2.622, 9.075, 16.888], [10.374, 4.107, 18.908], [3.411, 0.52, 22.563], [8.984, 2.261, 20.749], [5.598, 3.841, 15.289], [0.973, 7.513, 22.52], [0.969, 0.518, 22.514], [2.673, 6.034, 16.826], [6.424, 5.627, 18.457], [7.59, 0.625, 18.653], [10.101, 0.513, 21.039], [4.234, 2.572, 13.84], [0.662, 4.127, 14.438], [8.733, 0.611, 15.022], [6.029, 1.26, 14.49], [7.783, 9.18, 16.999], [0.697, 10.18, 14.376], [10.275, 2.294, 17.019], [9.368, 7.592, 16.473], [6.792, 9.763, 14.861], [4.288, 1.736, 11.922]]}, "structure_after_r2SCAN": {"cell_angstrom": [10.5, 10.5, 28.0], "elements": "Si O O Si O O Si O O O O O O O O O O O Si Si O Si O O O O Si Si O O Si O O Si Si O Si O Si Si O O O O Si Si O O O O O O O Si Si O O O Si Si Si O O Si O O O Si O O O Si O Hf Hf O Hf O O O Hf O O Hf O O O O O O Hf Hf Hf O O O O Hf O Hf Hf O O Hf Hf O O Hf O Hf Hf O Hf O Hf O Hf O O O O O Hf O O Hf O O O Hf O O O O O O O O O O O Hf O Hf Gd Gd O O O O O Gd Gd O", "tags": "1101100101110010011011110110010001000101000001111001001000110110100010101112221221122122211212112222111212211222211211112211221211212112212211121111111111", "positions_angstrom": [[3.285, 0.963, 11.144], [3.647, 6.686, 9.919], [6.627, 9.704, 5.572], [9.638, 0.327, 10.773], [7.013, 6.582, 12.215], [6.718, 4.893, 7.766], [4.509, 2.993, 8.479], [5.894, 2.916, 9.309], [7.6, 8.615, 7.864], [9.121, 9.228, 14.368], [4.99, 5.017, 11.67], [8.309, 10.294, 9.97], [5.556, 5.339, 5.428], [1.045, 4.351, 6.089], [3.838, 10.193, 10.19], [8.348, 3.036, 8.429], [1.243, 9.675, 5.703], [7.402, 4.782, 10.33], [0.952, 5.76, 11.349], [0.204, 8.68, 6.479], [2.548, 0.296, 12.446], [9.747, 10.647, 13.912], [1.507, 2.686, 13.383], [0.882, 7.039, 10.304], [4.457, 6.346, 7.548], [9.35, 0.456, 12.376], [3.915, 6.265, 11.448], [7.862, 9.688, 6.649], [9.864, 2.401, 6.392], [0.779, 4.285, 10.66], [4.021, 10.445, 8.588], [7.293, 3.114, 5.981], [2.915, 6.08, 5.455], [0.866, 2.788, 10.016], [3.371, 5.82, 8.611], [4.822, 3.277, 6.899], [7.117, 3.914, 9.009], [2.121, 1.91, 10.488], [1.555, 5.878, 6.345], [6.67, 5.077, 11.744], [3.652, 4.265, 9.028], [3.831, 10.454, 5.468], [1.917, 5.953, 7.926], [3.85, 1.557, 8.678], [6.113, 4.17, 6.427], [2.009, 1.19, 13.687], [6.508, 8.38, 10.372], [0.084, 5.808, 12.686], [2.753, 8.12, 18.614], [1.891, 1.73, 6.321], [5.171, 9.845, 7.607], [3.262, 1.386, 14.769], [8.015, 0.734, 7.137], [0.844, 2.901, 6.826], [6.177, 7.978, 11.932], [9.223, 9.119, 5.971], [2.683, 10.059, 7.753], [0.941, 3.118, 8.439], [0.084, 8.313, 9.638], [7.8, 8.795, 9.486], [2.395, 0.167, 6.266], [2.499, 5.75, 12.016], [4.598, 7.551, 12.124], [8.362, 2.306, 6.958], [0.275, 9.668, 10.542], [4.749, 7.971, 5.549], [0.517, 7.113, 6.088], [4.431, 6.442, 5.934], [9.046, 7.804, 9.795], [0.293, 8.938, 8.086], [10.081, 1.813, 10.311], [5.069, 9.499, 6.008], [6.971, 3.881, 12.774], [6.479, 2.938, 18.144], [9.267, 4.742, 16.981], [3.992, 9.929, 20.474], [5.11, 8.181, 20.762], [6.475, 1.178, 22.235], [3.185, 4.446, 14.808], [3.991, 6.434, 20.474], [5.107, 1.18, 20.76], [9.166, 4.422, 14.989], [5.641, 8.23, 18.612], [7.773, 9.923, 21.863], [3.992, 2.932, 20.472], [10.715, 8.122, 18.45], [9.243, 6.427, 20.474], [6.519, 2.924, 20.276], [8.917, 1.174, 22.285], [6.466, 9.114, 12.986], [9.276, 1.191, 17.033], [2.524, 9.928, 21.867], [1.535, 6.381, 18.062], [3.668, 4.682, 22.286], [2.52, 1.351, 17.912], [2.578, 4.489, 17.807], [8.917, 4.672, 22.284], [5.107, 4.683, 20.76], [8.922, 8.176, 22.291], [7.77, 2.923, 21.861], [4.227, 4.857, 16.384], [7.778, 4.56, 18.395], [0.304, 6.096, 16.432], [2.522, 2.93, 21.862], [6.615, 10.104, 18.208], [1.226, 4.68, 22.236], [9.244, 9.923, 20.474], [1.452, 9.904, 18.14], [10.61, 10.153, 16.725], [10.361, 8.175, 20.766], [10.357, 4.675, 20.761], [1.273, 9.919, 20.283], [7.772, 6.424, 21.863], [10.585, 1.174, 18.702], [3.992, 1.024, 16.581], [3.674, 8.182, 22.293], [1.37, 2.968, 18.226], [5.393, 9.956, 16.491], [7.869, 2.849, 16.639], [5.27, 1.082, 18.595], [6.52, 9.922, 20.279], [6.48, 8.176, 22.236], [4.059, 8.162, 17.137], [5.391, 6.599, 16.664], [6.476, 4.678, 22.234], [2.522, 6.431, 21.866], [8.249, 6.63, 17.072], [1.269, 2.924, 20.278], [5.312, 4.721, 18.59], [7.471, 3.299, 14.643], [6.52, 6.426, 20.278], [4.79, 2.85, 16.883], [1.27, 6.424, 20.28], [2.867, 9.724, 16.656], [10.617, 4.736, 18.66], [3.668, 1.182, 22.285], [9.242, 2.923, 20.47], [5.951, 4.394, 15.233], [1.23, 8.175, 22.241], [1.226, 1.18, 22.236], [2.912, 6.652, 16.556], [6.644, 6.273, 18.185], [7.804, 1.243, 18.467], [10.358, 1.174, 20.761], [4.575, 3.152, 13.443], [0.908, 4.607, 14.27], [8.876, 1.228, 14.854], [6.143, 1.746, 14.437], [8.03, 9.789, 16.841], [0.804, 10.779, 14.268], [10.522, 2.916, 16.764], [9.627, 8.172, 16.27], [6.928, 10.226, 14.683], [4.424, 1.92, 11.72]]}, "run_times": ["melt and quench of 2 cells with the learned potential PET-MAD, 64 runs (154 atoms): 1,945 to 4,539 s each on 4 vCPUs (AMD EPYC, Intel Xeon).", "r²SCAN relaxation in VASP, 128 runs (154 atoms): 628 to 22,147 s each on 16 vCPUs (AMD EPYC, Intel Xeon).", "HSE06 single point in VASP, 4 runs (154 atoms): 990 to 1,889 s each on 16 vCPUs (AMD EPYC)."]}